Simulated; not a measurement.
{"formula": "Sr3MnO5", "space_group": "I4/mcm", "property": "refractive index and optical absorption", "method": {"name": "r²SCAN+U by independent particles, moved to HSE06's gap, without excitons, local fields, phonons or spin–orbit coupling", "program": "dft", "known_error": "We have no test on magnets, and in our tests on 54 other crystals with direct gaps over 1.2 eV, it missed the refractive index measured below the gap by 3% on average."}, "notes": ["In a magnet one shift for all transitions is crude, and those within an ion's own shell, which colour many such crystals, are missing.", "The onsets share the error of HSE06's gap. In our tests on 44 magnetic insulators of 3d metals, HSE06 missed the measured gap, mostly an edge of absorption, by 0.7 eV on average, and was usually too wide.", "Coordinates of k are in the reciprocal axes of the conventional cell.", "The remaining notes are on the crystal's structure and ground state.", "In our tests on oxides, the gap in r²SCAN with a U missed measured ones by 0.5 eV on average, and was about as often too wide as too narrow.", "r²SCAN+U can choose the wrong magnetic order, or give one to a crystal that really has none."], "values": {"refractive_index_at_long_wavelengths": 1.98, "electronic_permittivity": 3.93, "refractive_index_at_589_nm": 2.07, "refractive_index_at_589_nm_by_polarisation": {"across c": 2.03, "along c": 2.14}, "birefringence_at_long_wavelengths": 0.098, "birefringence_at_589_nm": 0.113, "abbe_number": 10, "onset_of_direct_absorption_at_1_per_μm_eV": 2.88, "onset_above_band_gap_eV": 0.05, "onset_of_direct_absorption_at_10_per_μm_eV": 2.99, "direct_absorption_at_589_nm_per_μm": 0, "efficiency_of_an_ideal_solar_cell_0.5_μm_thick_by_direct_absorption_percent": 5.9}, "structure": {"cell": {"a": 6.804, "c": 11.475}, "sites": [["Sr", "4a", 0, 0, 0.25], ["Sr", "8h", 0.1761, 0.6761, 0], ["Mn", "4b", 0, 0.5, 0.25], ["O", "4c", 0, 0, 0], ["O", "16l", 0.1366, 0.6366, 0.3527]], "relaxed_in": "r²SCAN+U (U = 1.7 eV on Mn)", "starting_structure": "a guess, made by putting other elements into a known structure and scaling its cell"}, "ground_state": {"method": "r²SCAN+U", "program": "dft", "energy_above_hull_meV_per_atom": 130, "magnetic_order": "antiferromagnetic"}, "notes_on_the_results": {"notes": ["Every transition is moved up by 1.34 eV, which makes the least direct gap 2.88 eV, as in HSE06. The band gap in HSE06 is 2.82 eV, and without phonons nothing is absorbed between the two.", "The transition across r²SCAN+U's least direct gap, at a point near k = (0.14, 0.14, 0), is weak: its Kane energy 2|p|²/m is 0.03 eV, as a mean over polarisations (0.02 across c and 0.05 along c). No transition at that point up to 3.0 eV higher has a mean Kane energy of 1 eV.", "The polarisations' onsets lie close together: their spread, from where one reaches 1 per μm to where all do, is 0.01 eV.", "Up to 10 eV, the mean ε₂, smoothed by 0.1 eV, has 6 peaks, of which the lowest in energy and the most prominent are 1.7 at 3.1 eV, 2.3 at 5.3 eV, 3.9 at 7.3 eV and 4.8 at 9.0 eV.", "Sunlight (AM1.5G) offers 2.9 mA/cm² above the band gap of 2.82 eV, of which a film 500 nm thick on a mirror, with no reflection at its front, absorbs 2.5 by direct transitions. With only the radiative loss of a perfect absorber with that gap, a film's efficiency would be 5.9%."]}, "run_times": {"this_property": ["HSE06 single point with band energies (18 atoms, 3×3×3 k-mesh, bands at 7 k-points, spin-polarised): 79 s on 16 vCPUs (AMD EPYC).", "r²SCAN+U single point with independent-particle optics, 2 runs (18 atoms, 144 k-points, spin-polarised): 1.8 min (1 k-point for the optics, 67 empty bands) and 29 min (97 empty bands, k·p interpolation between the k-points) on 4 vCPUs (AMD EPYC).", "Together these used 2.4 vCPU-hours."]}}